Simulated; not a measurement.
{"formula": "TaNi3", "space_group": "I4/mmm", "property": "core-level shift in X-ray photoemission", "of": {"line": "Ni 2p", "reference": "NiAl, in space group 221"}, "method": {"name": "r²SCAN without spin–orbit coupling, with a core electron lifted to the Fermi level on one atom in a supercell of 64 atoms, and the valence electrons relaxed (ΔSCF). Our own script subtracts the reference crystal's result", "program": "VASP 6.6.1", "known_error": "In our tests on 43 lines of metals it missed the measured shifts by 0.3 eV on average, and Pd's and Pt's in intermetallics were about 0.6 too high."}, "notes": ["The sites of Ni are numbered as the structure lists them, and a value without a site is the mean over its atoms.", "A positive shift is a higher binding energy than the reference's. The initial-state part is from the level's depth in the ground state, and the screening part is positive where the hole is screened less well than in the reference. Satellites, vibrations and surfaces are left out.", "The level's depth is from the crystal's own cell, and the screening part from two runs of the supercell with the same settings, with the hole and without. There the hole's atom is a species of its own, and the others may have softer PAW files.", "The reference was calculated at its measured structure."], "values": {"binding_energy_from_the_fermi_level_eV": 852.71, "binding_energy_shift_eV": -0.09, "initial_state_part_eV": 0.08, "screening_part_eV": -0.18, "binding_energy_from_the_fermi_level_by_site_eV": {"Ni1": 852.67, "Ni2": 852.73}, "binding_energy_shift_by_site_eV": {"Ni1": -0.13, "Ni2": -0.07}, "initial_state_part_by_site_eV": {"Ni1": 0.06, "Ni2": 0.09}, "screening_part_by_site_eV": {"Ni1": -0.2, "Ni2": -0.17}, "counted_from": "the Fermi level", "reference_counted_from": "the Fermi level"}, "structure": {"cell": {"a": 3.599, "c": 7.416}, "sites": [["Ta", "2a", 0, 0, 0], ["Ni", "2b", 0, 0, 0.5], ["Ni", "4d", 0, 0.5, 0.25]], "relaxed_in": "r²SCAN", "starting_structure": "a measured one from the Crystallography Open Database"}, "ground_state": {"method": "r²SCAN", "program": "our DFT code", "energy_above_hull_meV_per_atom": 0, "magnetic_order": "none"}, "run_times": {"this_property": ["VASP, r²SCAN ground state with its core levels, 2 runs: 33 s (2 atoms, 8,788 k-points) and 95 s (4 atoms, 4,500 k-points) on 16 vCPUs.", "VASP, r²SCAN ΔSCF core-level binding energy from a ground state and a core-hole run, 3 runs: from 3.7 min (32 atoms, 4×4×4 k-mesh) to 28 min (64 atoms, 3×3×3 k-mesh) on 16 vCPUs (AMD EPYC), summing to 55 min.", "Together these used 15 vCPU-hours.", "Its runs, timed or not, include those on its reference."]}}